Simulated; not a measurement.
{"material": "amorphous Zr₄₄La₂₂Al₂₀Hf₁₄ oxide", "nominal_atomic_percent": {"Al": 7.17, "Hf": 5.02, "La": 7.89, "O": 64.16, "Zr": 15.77}, "how_its_cells_were_made": "The learned potential PET-MAD-S 1.6 cooled 6 melts of about 100 atoms (starting temperature 3300 to 4400 K) at 74 to 97 K/ps, with its pressure corrected to DFT's, to 45% of their starting temperature, and then to 300 K in a few ps. VASP, in r²SCAN+rVV10 without spin, then relaxed each glass's atoms and volume at 0 K. Springs kept the hot anions from pairing. So fast a quench leaves more disorder than a real glass has, and the composition may really crystallise or unmix.", "cell": "Number 2 of 6. One cell's values scatter about the glass's.", "atoms_in_the_cell": {"Al": 6, "Hf": 5, "La": 8, "O": 63, "Zr": 16}, "structure": {"method": "A learned potential's quench, last relaxed in r²SCAN+rVV10 by our DFT code.", "cubic_cell_side_angstrom": 10.859, "positions_angstrom": {"Al": [[4.86, 8.89, 7.41], [9.83, 4.28, 8.93], [9.08, 6.19, 1.14], [6.11, 0.3, 5.27], [1.43, 10.32, 0.3], [4.41, 5.91, 0.22]], "Hf": [[8.2, 9.98, 7.38], [5.63, 1.86, 2.29], [1.25, 2.33, 1.93], [3.32, 4.39, 3.05], [2.28, 8.23, 9.37]], "La": [[9.5, 0.69, 3.57], [10.46, 0.99, 9.24], [10.28, 4.43, 4.02], [0.94, 8.04, 2.9], [3.72, 2.66, 10.46], [2.95, 0.47, 4.18], [4.81, 9.21, 1.72], [6.55, 5.65, 3.22]], "O": [[4.86, 10.32, 6.22], [1.78, 8.0, 5.4], [0.58, 8.2, 7.83], [2.05, 4.05, 0.98], [5.32, 7.6, 3.4], [8.23, 4.04, 8.05], [0.94, 4.46, 9.19], [8.54, 6.91, 2.8], [2.8, 6.59, 10.78], [8.57, 0.72, 0.2], [3.81, 1.88, 5.9], [10.78, 6.0, 1.76], [5.95, 4.96, 6.9], [6.72, 9.7, 0.04], [1.61, 3.46, 3.62], [1.15, 10.05, 9.45], [9.96, 0.12, 7.01], [7.69, 6.87, 8.58], [9.01, 9.41, 9.26], [2.77, 9.2, 0.44], [9.19, 8.38, 6.65], [3.55, 4.02, 7.23], [4.65, 4.86, 1.61], [7.61, 10.23, 5.4], [2.19, 1.89, 8.49], [1.02, 0.68, 3.02], [4.56, 4.86, 9.68], [7.6, 1.95, 2.61], [1.58, 1.22, 0.27], [7.34, 6.93, 5.24], [8.07, 4.76, 1.48], [8.31, 9.55, 2.7], [9.74, 5.61, 10.24], [3.36, 9.53, 8.13], [5.26, 3.35, 3.72], [0.55, 7.51, 10.26], [1.85, 0.07, 6.22], [5.02, 0.61, 0.79], [6.39, 9.4, 8.22], [8.52, 7.64, 0.18], [4.6, 7.47, 6.41], [2.51, 6.3, 3.15], [10.43, 2.88, 7.69], [10.16, 2.73, 2.15], [1.01, 4.68, 5.92], [6.57, 1.95, 5.88], [9.73, 2.28, 5.1], [9.97, 5.87, 7.65], [4.18, 5.25, 4.77], [6.47, 2.52, 0.21], [4.88, 1.22, 8.91], [7.86, 1.03, 8.29], [5.63, 7.15, 0.57], [4.73, 7.6, 8.98], [10.34, 6.76, 4.76], [2.38, 6.46, 7.88], [8.22, 4.33, 5.4], [10.8, 9.77, 1.16], [10.43, 9.46, 4.46], [3.08, 9.08, 3.4], [9.7, 3.01, 10.22], [3.49, 2.26, 2.22], [5.41, 0.35, 3.61]], "Zr": [[4.31, 5.83, 7.87], [8.67, 8.17, 4.42], [6.56, 0.74, 10.0], [1.56, 3.58, 7.53], [6.6, 7.96, 9.83], [8.8, 9.62, 0.78], [0.4, 9.6, 6.32], [8.44, 2.86, 0.9], [9.76, 7.48, 9.05], [1.02, 5.57, 0.08], [7.87, 5.75, 6.83], [5.04, 3.47, 5.78], [3.44, 0.61, 7.53], [8.51, 2.58, 6.65], [0.74, 6.57, 6.45], [3.73, 7.36, 4.55]]}}, "density": {"method": "The volume that VASP's r²SCAN+rVV10 gave after the learned potential's quench.", "known_error": "It was 4% from the measured density (root mean square) in 45 oxide glasses and dense films.", "g_per_cm3": 6.01}, "thermal_conductivity": {"method": "Calculated by the harmonic theory of Allen and Feldman, in r²SCAN+rVV10 without spin, by our plane-wave PAW DFT code. That relaxed the cell's atoms again at its volume, to 0.003 eV/Å, and found its force constants by perturbation theory, at 500 eV and Γ. They were interpolated to 4×4×4 wavevectors, with the long-ranged forces of the Born charges. A mode's diffusivity sums its couplings to the others by the heat flux, and we gave that sum's delta function a Gaussian's standard deviation of 1.1 meV, which is four spacings of the lower half of the modes. The modes have Bose–Einstein statistics, and the structure is frozen at every temperature. Anharmonicity, the long free paths of sound waves, any electrons' heat and a film's interfaces are left out.", "known_error": "It usually reads low, and it failed its check on films. For about 55 bulk oxide glasses at room temperature, it gave a median 0.8 of the measured value, and 0.65 to 1.1 for eight in ten. About a quarter of those were measured as diffusivities, which we multiplied by our own heat capacities. For 19 oxide and nitride films the median was 0.8 too, but that range was 0.5 to 1.6, and it predicted the changes between one laboratory's films no better than assuming none. In–Zn and In–Ga–Zn oxides read 0.45 to 0.75, and no oxide of Hf or Zr could be checked. Other temperatures are nearly unchecked, and the cold values can be much lower still, as Si₃N₄'s was at 100 K.", "at_300_k_w_per_m_k": 0.86, "along_x_y_and_z_at_300_k_w_per_m_k": [0.835, 0.889, 0.858], "by_temperature_w_per_m_k": {"100 K": 0.417, "150 K": 0.586, "200 K": 0.71, "250 K": 0.798, "300 K": 0.86, "400 K": 0.938, "500 K": 0.98, "600 K": 1.01}}, "dielectric_response": {"method": "Perturbation theory in r²SCAN+rVV10 by our DFT code, on a shifted 2×2×2 mesh, with the ions' part from the harmonic modes at Γ. One soft mode can dominate that part in a cell.", "known_error": "These weren't themselves checked against measurements. In 356 oxide cells both constants were a median 2% above those of a method in VASP, whose static constant erred by about 25% against measured oxides. That one was 1.6 to 1.8 times too high for five of nine films with much La or Zr, and only 0.4 to 0.6 of the four highest measured constants, those of Nb₂O₅, SrTa₂O₆, LaLuO₃ and a bismuth borate.", "electronic_dielectric_constant": 4.26, "static_dielectric_constant": 22.6, "mean_born_charges_e": {"Al": 2.96, "Hf": 4.82, "La": 4.23, "O": -2.49, "Zr": 5.05}}, "run_times": ["r²SCAN+rVV10 relaxation, perturbation theory with a field and Allen–Feldman sums in our DFT code (98 atoms): 638 s on 16 vCPUs (AMD EPYC)."]}